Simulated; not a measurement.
{"formula": "CsLiNd2S4", "space_group": "Cmcm", "property": "refractive index and optical absorption", "method": {"name": "r²SCAN+rVV10 by independent particles, moved to HSE06's gap, without excitons, local fields, phonons or spin–orbit coupling", "program": "our DFT code", "known_error": "We have no test with 4f electrons held in the core, and in our tests on 54 other crystals with direct gaps over 1.2 eV, it missed the refractive index measured below the gap by 3% on average."}, "notes": ["The 4f electrons of Nd are held in the core, so every transition from or to them is missing, and the real crystal can absorb light below these onsets.", "The onsets share the error of HSE06's gap. In our tests on six semiconductors with 4f electrons in the core, HSE06's gap was narrower than the measured one, mostly an edge of absorption, by 0.35 eV on average and by up to 0.6.", "Coordinates of k are in the reciprocal axes of the conventional cell.", "The remaining notes are on the crystal's structure and ground state.", "Nd is calculated as trivalent, with its 4f electrons held in the core, so their moment and levels are left out. Its PAW file is pslibrary's, regenerated with an added f projector that was set by agreement with VASP.", "The gap in r²SCAN+rVV10 is usually too narrow, but the 4f levels that are left out, above all Pr's and Tb's, can really lie inside a wide gap, and make the real one narrower still."], "structure": {"cell": {"a": 4.177, "b": 14.149, "c": 14.36}, "sites": [["Cs", "4c", 0, 0.1045, 0.25], ["Li", "4c", 0, 0.8275, 0.25], ["Nd", "8f", 0, 0.3659, 0.0592], ["S", "4a", 0, 0, 0], ["S", "4c", 0, 0.4116, 0.25], ["S", "8f", 0, 0.2583, 0.6061]], "relaxed_in": "r²SCAN+rVV10", "starting_structure": "a calculated one from the Alexandria database"}, "values": {"refractive_index_at_long_wavelengths": 2.25, "electronic_permittivity": 5.08, "refractive_index_at_589_nm": 2.38, "refractive_index_at_589_nm_by_polarisation": {"along a": 2.41, "along b": 2.34, "along c": 2.38}, "birefringence_at_long_wavelengths": 0.049, "birefringence_at_589_nm": 0.067, "abbe_number": null, "onset_of_direct_absorption_at_1_per_μm_eV": 3.1, "onset_above_band_gap_eV": 0.44, "onset_of_direct_absorption_at_10_per_μm_eV": 3.51, "direct_absorption_at_589_nm_per_μm": 0, "efficiency_of_an_ideal_solar_cell_0.5_μm_thick_by_direct_absorption_percent": 3.5}, "ground_state": {"method": "r²SCAN+rVV10", "program": "our DFT code", "energy_above_hull_meV_per_atom": 0, "magnetic_order_without_4f_moments": "none"}, "notes_on_the_results": {"notes": ["Every transition is moved up by 0.57 eV, which makes the least direct gap 2.71 eV, as in HSE06. The band gap in HSE06 is 2.66 eV, and without phonons nothing is absorbed between the two.", "The transition across r²SCAN+rVV10's least direct gap, at a point near k = (0, 1, 0.22), is forbidden or nearly so: its Kane energy 2|p|²/m is under 0.01 eV. The first transition at that point whose mean Kane energy is 1 eV or more lies 0.82 eV higher.", "Direct absorption that is under 1 per μm, but can still matter in a thick piece, begins at the least direct gap of 2.71 eV.", "Some polarisation reaches 1 per μm at 3.08 eV, and at 3.29 eV all of them do, a spread of 0.21 eV. By axis, it is first reached at 3.08 eV along a, 3.26 eV along b and 3.29 eV along c.", "Up to 10 eV, the mean ε₂, smoothed by 0.1 eV, has peaks of 6.2 at 4.6 eV and 7.1 at 6.8 eV.", "The mean index rises by 0.1112 from 656 to 486 nm, for an Abbe number of 12.4, which doesn't count, since the crystal absorbs at or near those wavelengths.", "Sunlight (AM1.5G) offers 4.4 mA/cm² above the band gap of 2.66 eV, of which a film 500 nm thick on a mirror, with no reflection at its front, absorbs 1.6. With only the radiative loss of a perfect absorber with that gap, a film's efficiency would be 3.5%."]}, "run_times": {"this_property": ["Our DFT code, HSE06 single point with band energies (16 atoms, 24 k-points, bands at 6 k-points): 6.8 min on 16 vCPUs (Intel Xeon).", "Our DFT code, r²SCAN+rVV10 single point with independent-particle optics (16 atoms, 48 k-points, 24-point k-mesh for the optics, 155 bands, k·p interpolation between the k-points): 2.4 min on 4 vCPUs (Intel Xeon).", "Our DFT code, r²SCAN+rVV10 single point with independent-particle optics (16 atoms, 48 k-points, 1 k-point for the optics, 49 empty bands): 54 s on 4 vCPUs (Intel Xeon).", "Together these used 2.0 vCPU-hours."]}}